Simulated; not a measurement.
{"property": "capture of carriers at a defect's level", "host": "bixbyite In₂O₃", "formula": "In2O3", "space_group": "Ia-3", "defect": "Mo on a site of In next to Zn on a site of In", "symbol": "Mo_In–Zn_In", "level": "(+2/+1)", "lies_on": "site 2 of In's 2 kinds (6 O at a mean 2.19 Å in the crystal) and site 2 of In's 2 kinds (6 O at a mean 2.19 Å in the crystal)", "series": ["Capture at the levels of Mo_In–Zn_In in bixbyite In₂O₃", "Capture at the (+2/+1) level of Mo_In in bixbyite In₂O₃, alone and with a neighbouring defect", "Capture at the (+2/+1) level of Zn_In in bixbyite In₂O₃, alone and with a neighbouring defect"], "method": "Every value is calculated by DFT, and not measured, in our plane-wave PAW DFT code. Each is under its method's name: the screened hybrid HSE06; DD-r²SCAN, which is r²SCAN with a share of 1/ε∞ = 0.232 of unscreened exact exchange; the middle-range hybrid HISS; or plain r²SCAN, whose gap is too narrow. The cell has 160 sites, on r²SCAN's lattice, with one mean-value k-point and smooth cutoffs centred on 510 eV (HSE06 and HISS) and 540 eV (DD-r²SCAN and r²SCAN). Each charge's start came from a search of many sites, shapes and spins in r²SCAN and HSE06, on an earlier build. HSE06 relaxed those starts. To find two states that a downhill path joins, one charge's structure is then given the other charge and relaxed. Each method relaxed both states at those spins, and followed each along the line through the minima, with closed shells kept unpolarised. Lower electronic states were searched for at both minima's structures, and not at the other points. The points take a looser SCF tolerance than the default, which moved a test's energy by under 0.2 meV. Where the carrier leaves its orbital on the defect, the difference of the two curves is extended as a straight line. Levels have Kumagai and Oba's correction (Phys. Rev. B 89, 195205), and count from that method's own band edges. The ions beyond the cell are added, as a second vibration that a point charge displaces, to the relaxation energies, Huang–Rhys factors, light, barriers and cross-sections. Cross-sections follow Alkauskas, Yan and Van de Walle (Phys. Rev. B 90, 075202), on each method's anharmonic curves. All take HSE06's electron–phonon coupling with the bands within 26 meV of the edge, uncorrected for the cell's charge, and a point charge's Sommerfeld factor at HSE06's harmonic mean mass. That analysis is by our own code. There is no spin–orbit coupling, dispersion term, vibrational entropy or narrowing of the gap by vibrations.", "lab_check": {"result": "This kind missed most of the marks that were set before it was compared with measurements. Only its levels passed. The figures are HSE06's, mostly for Si, Ge and GaN, and no gate oxide or silicon nitride was checked.", "levels": "Passed in HSE06 and DD-r²SCAN, and missed in the other two. 55 of 57 were found, and missed by 0.13 eV on average (10% of the gap), and by up to 0.67. DD-r²SCAN's missed by 0.13, HISS's by 0.18 and r²SCAN's by 0.28. Differences within a host missed by 0.14 eV, which is 90% of their mean size, though those over 0.2 eV had the right sign in 93% of pairs. The only three in oxides (Ga₂O₃ and ZnO) were all about 0.4 eV too shallow (34 to 71% of their depth). HSE06's gaps of GaN and AlN are 8% too narrow, and the other hybrids' 5 to 16% too wide. Oxides' gaps may be further off.", "relaxation_energies": "Missed. 20 were too large by 0.17 eV on average (53% of the measured mean), as an offset and not a factor, and the other hybrids' were larger still. In GaN about 0.07 eV of that comes from how the measured ones are defined. Changes within a host were good to 28%, and those over 0.1 eV had the right sign in 96% of pairs. Ten phonon energies were 37% too low, largely as they leave out the ions beyond the cell.", "light": "Missed. All 16 energies were too low, by 0.45 eV on average (17%; DD-r²SCAN's missed by 12% and HISS's by 11%) and by up to 1.3 in ZnO, though changes over 0.2 eV within a host all had the right sign. Ten widths in GaN were within 11% on average, but their order was unreliable.", "cross_sections": "Missed badly. 30 of 44 got a value. The 16 that release under three times their relaxation energy were off by a median factor of 10, and by up to 10⁵. The other 14 were off by a median factor of about 6,000, and by up to 10¹⁰ or more, nearly all too low, as were all 7 at attractive centres.", "barriers": "Missed. The cross-sections' own had a value for only 11, which missed by 0.02 eV on average, or as much as their size. Of the 16 classical barriers on the curves, 8 were under 0.1 eV, and the rest were 0.12 to 2.3 eV. So a high barrier or a small cross-section here doesn't show that the real capture is slow."}, "known_error": "A random sample, of 69 levels of 25 defects, was repeated in HSE06 in a cell about twice as large, at one k-point. In gaps over 2 eV the levels moved by 0.3% of the gap on average, the relaxation energies by 1.5% of their mean and the barriers by 5% of theirs. In narrower gaps those were 1.3%, 7% and 27%, the last mostly in a few cases. Cross-sections typically moved under twofold, but at worst by over 10⁵ (in Ge). By the later, fuller set of those repeats, about one in nine distances between the minima, and one in seven Huang–Rhys factors, moved by 10% or more. Searching 26 crossings in all coordinates changed their barriers by about 20% of their mean, and lowered 5 by over 0.1 eV. In a small cell, VASP's HSE06 repeated 172 sums of the two relaxation energies to 0.3% of their mean in the wider gaps, and to 0.5% in the narrower. In one more it ended in another electronic state, and was 55% higher. A barrier that rests on an extended curve is rough. Searching 61 defects again, with three times the random moves, found a lower state at 7 of their 183 stable charges (4%).", "definitions": "Q is the mass-weighted distance along the straight line from the higher charge's minimum (x = 0) to the lower's (x = 1). A charge's relaxation energy is its energy at the other's structure above its own minimum. Its phonon energy is from the cell's curvature along Q about that minimum, and its Huang–Rhys factor counts the phonons in its relaxation. A barrier on the curves is the least classical energy at which the two states meet, with the carrier at its band's edge. Tunnelling or a crossing off the line can make a real activation energy far lower, and a repulsive centre's field adds to it. Marcus's is (released − λ)²/4λ, for the mean relaxation energy λ, where the two are within twofold. A capture is inverted if it releases more than the final charge's relaxation energy. Light's energies are vertical ones, between the level and that band's edge. They're given where they lie in the gap and both charges keep the carrier on the defect, and don't show that it glows. A width is at half height, for a Gaussian. It takes one vibration along the line for all those in the cell, and so is narrower than they would give wherever soft and stiff ones both take part. A cross-section is for direct capture by many phonons alone, into one final structure, and is the coefficient over √(3kT/m), with the density-of-states mass. It leaves out capture through excited or hydrogen-like states, other vibrations, Auger capture and light, so a real one can be far larger. The carrier is taken to be in its band, though many oxides trap holes by themselves. A host's atom between the sites, with an empty site beside it, has sometimes just swung aside by about 1 Å, with its bonds whole. A small v is a vacancy.", "notes_with_values_in_HSE06_unless_they_name_another_method": ["In this host HSE06 traps a hole with no defect, about 0.12 eV from its band's edge. So a defect binds one only by as much as its level is deeper than that."], "band_gap_eV": {"HSE06": 2.6, "DD-r²SCAN": 3.52, "HISS": 3.55, "r²SCAN": 1.67}, "level_above_valence_band_eV": {"HSE06": 1.97, "DD-r²SCAN": 2.29, "HISS": 2.16, "r²SCAN": 1.46}, "distance_between_the_minima_u½Å": {"HSE06": 2.4, "DD-r²SCAN": 2.41, "HISS": 2.55, "r²SCAN": 2.1}, "longest_move_of_an_atom_Å": {"HSE06": 0.22, "DD-r²SCAN": 0.22, "HISS": 0.24, "r²SCAN": 0.19}, "part_of_each_relaxation_energy_from_ions_beyond_the_cell_eV": 0.22, "states": [{"charge": 2, "net_spin_μB": 0, "structure_in_HSE06": "One Zn lies 0.41 Å from a 6-fold site of In, with 4 O at 1.96 to 2.16 Å. One Mo lies on a 6-fold site of In, with 6 O at 1.78 to 2.19 Å. Those two atoms are 3.72 Å apart.", "relaxation_energy_eV": {"HSE06": 0.99, "DD-r²SCAN": 1.03, "HISS": 1.11, "r²SCAN": 0.85}, "phonon_energy_meV": {"HSE06": 37, "DD-r²SCAN": 38, "HISS": 38, "r²SCAN": 37}, "Huang_Rhys_factor": {"HSE06": 24.0, "DD-r²SCAN": 25.0, "HISS": 27.0, "r²SCAN": 20.0}}, {"charge": 1, "net_spin_μB": 1, "structure_in_HSE06": "One Zn lies 0.40 Å from a 6-fold site of In, with 4 O at 1.96 to 2.15 Å. One Mo lies on a 6-fold site of In, with 6 O at 1.78 to 2.14 Å. Those two atoms are 3.67 Å apart.", "relaxation_is_a_rough_one_from_an_extended_curve_in": "r²SCAN", "relaxation_energy_eV": {"HSE06": 1.07, "DD-r²SCAN": 1.13, "HISS": 1.23, "r²SCAN": 0.88}, "phonon_energy_meV": {"HSE06": 34, "DD-r²SCAN": 35, "HISS": 35, "r²SCAN": 36}, "Huang_Rhys_factor": {"HSE06": 28.0, "DD-r²SCAN": 29.0, "HISS": 32.0, "r²SCAN": 22.0}}], "electron_capture": {"reaction": "Mo_In–Zn_In(+2) + e⁻ → Mo_In–Zn_In(+1)", "centre": "attractive", "energy_released_eV": {"HSE06": 0.63, "DD-r²SCAN": 1.23, "HISS": 1.38, "r²SCAN": 0.21}, "barrier_rests_on_an_extended_curve_in": "DD-r²SCAN, HISS and r²SCAN", "barrier_on_the_curves_eV": {"HSE06": 0.05, "DD-r²SCAN": 0.0, "HISS": 0.0}, "Marcus's_barrier_eV": {"HSE06": 0.04, "DD-r²SCAN": 0.01, "HISS": 0.01, "r²SCAN": 0.12}, "emitted_light_eV": {"DD-r²SCAN": 0.11, "HISS": 0.15}, "absorbed_light_that_frees_the_carrier_eV": {"HSE06": 1.62, "DD-r²SCAN": 2.27, "HISS": 2.49, "r²SCAN": 1.06}, "doubts_on_the_cross_section": "An attractive centre often captures much faster through its hydrogen-like states.", "direct_multiphonon_cross_section_at_300_K_cm²": {"HSE06": 1.1e-15, "DD-r²SCAN": 6.6e-15, "HISS": 6.8e-15, "r²SCAN": 3.1e-17}, "its_range_among_the_hybrids_in_decades": 0.8, "in_HSE06": {"coupling_eV_per_u½Å": 0.0083, "coupling_taken_at": "Mo_In–Zn_In(+1)", "Sommerfeld_factor_at_300_K": 14.0, "coefficient_at_300_K_cm³_per_s": 2.7e-08, "cross_section_cm²": {"150 K": 1.4e-15, "450 K": 9.2e-16}, "its_activation_energy_near_300_K_eV": -0.01}}, "hole_capture": {"reaction": "Mo_In–Zn_In(+1) + h⁺ → Mo_In–Zn_In(+2)", "centre": "repulsive", "energy_released_eV": {"HSE06": 1.97, "DD-r²SCAN": 2.29, "HISS": 2.16, "r²SCAN": 1.46}, "Marcus's_barrier_eV": {"HSE06": 0.22, "DD-r²SCAN": 0.34, "HISS": 0.21, "r²SCAN": 0.1}, "emitted_light_eV": {"HSE06": 0.99, "DD-r²SCAN": 1.25, "HISS": 1.05, "r²SCAN": 0.61}, "its_width_at_0_K_eV": {"HSE06": 0.45, "DD-r²SCAN": 0.46, "HISS": 0.47, "r²SCAN": 0.43}, "absorbed_light_that_frees_the_carrier_eV": {"DD-r²SCAN": 3.41, "HISS": 3.39}, "doubts_on_the_cross_section": "A point charge overstates the repulsion of so heavy or weakly screened a carrier.", "direct_multiphonon_cross_section_at_300_K_cm²": {"HSE06": 1.3e-23, "DD-r²SCAN": "under 1e-24", "HISS": 9.4e-24, "r²SCAN": 7.8e-22}, "in_HSE06": {"coupling_eV_per_u½Å": 0.014, "coupling_taken_at": "Mo_In–Zn_In(+2)", "Sommerfeld_factor_at_300_K": 3.1e-06, "coefficient_at_300_K_cm³_per_s": 6.8e-17, "cross_section_cm²": {"150 K": "under 1e-24", "450 K": 3.3e-22}, "its_activation_energy_near_300_K_eV": 0.21}}, "agreement_between_methods": {"the_level_lies": {"in the gap's upper half": "HSE06, DD-r²SCAN, HISS and r²SCAN"}, "the_lower_barrier_on_the_curves_is": {"the electron's": "HSE06, DD-r²SCAN and HISS", "neither, within 0.05 eV or both too high": "r²SCAN"}, "the_electron's_capture_is": {"not inverted": "HSE06 and r²SCAN", "inverted": "DD-r²SCAN and HISS"}, "the_hole's_capture_is": {"inverted": "HSE06, DD-r²SCAN, HISS and r²SCAN"}, "range_of_λ_among_the_hybrids_as_percent_of_its_mean": 13}, "atoms_in_HSE06": {"orbital_that_takes_the_carrier": "By Löwdin's projections at x = 0.5 and one k-point, which can make like atoms differ, it has 66% on Mo1 (mostly d), 6% on O2 (mostly p), 6% on O3 (mostly p) and 5% on O4 (mostly p), and 1% on the half of the atoms that is furthest from the defect.", "bonds_and_near_distances_that_change_most_Å_from_+2_to_+1": ["In1–O2 2.486 → 2.282", "O4–Mo1 1.939 → 2.143", "O4–In4 2.409 → 2.254", "O2–Mo1 1.848 → 2.000", "O2–In3 2.433 → 2.306", "In2–O3 2.476 → 2.350"], "columns": "atom | place at x = 0, in Å from the defect's middle | move to x = 1, in Å | moments at x = 0 and 1, in μB | Bader charges likewise", "nearest_atoms": ["Zn1 | 0.22 1.19 -1.42 | -0.01 -0.01 0.00 | 0.00 0.00 | 1.36 1.35", "Mo1 | -0.22 -1.19 1.42 | -0.06 0.04 -0.04 | 0.00 0.82 | 2.92 2.64", "O1 | 1.15 -0.43 0.57 | 0.03 -0.06 0.04 | 0.00 -0.02 | -1.09 -1.12", "O2 | -0.74 -2.41 0.13 | -0.17 -0.05 -0.14 | 0.00 0.03 | -1.16 -1.25", "O3 | -0.77 -0.08 2.84 | -0.12 0.08 0.06 | 0.00 0.03 | -1.19 -1.26", "O4 | 1.11 -2.10 2.49 | 0.09 -0.07 0.05 | 0.00 0.04 | -1.24 -1.30", "O5 | -1.02 2.54 -2.10 | 0.00 0.01 0.00 | 0.00 0.00 | -1.30 -1.31", "O6 | -1.57 -0.07 0.50 | -0.01 0.03 -0.04 | 0.00 0.01 | -1.23 -1.22", "O7 | 1.22 2.38 -0.15 | 0.00 -0.01 0.00 | 0.00 0.00 | -1.29 -1.30", "O8 | 1.67 0.18 -2.40 | 0.01 0.00 0.01 | 0.00 0.00 | -1.30 -1.30", "O9 | -1.08 -0.21 -2.42 | 0.01 0.01 -0.03 | 0.00 0.00 | -1.29 -1.30", "O10 | -1.45 -2.58 2.58 | 0.04 0.04 -0.04 | 0.00 0.00 | -1.29 -1.29", "In1 | -2.48 -1.15 -1.12 | 0.04 -0.06 -0.01 | 0.00 0.02 | 1.98 1.98", "In2 | -2.50 1.33 1.77 | 0.02 0.00 0.03 | 0.00 0.01 | 1.98 1.97", "In3 | -2.48 -3.78 1.14 | 0.03 0.02 -0.04 | 0.00 0.00 | 1.97 1.97", "In4 | 2.66 -3.80 1.76 | -0.04 0.04 0.02 | 0.00 0.01 | 1.97 1.97"]}, "curves_in_HSE06": {"columns": "x | Q in u½Å | the cell's energy in eV above its own minimum, of Mo_In–Zn_In(+2) | of Mo_In–Zn_In(+1). Brackets mark a point that the curve leaves out, as one charge's electrons are changing their state there or before it, and a dash one that wasn't obtained.", "points": ["-1.39 | -3.34 | 2.644 | –", "-1.08 | -2.59 | 1.439 | –", "-0.75 | -1.81 | 0.636 | –", "-0.41 | -0.97 | 0.168 | (1.017)", "0.00 | 0.00 | 0.000 | 0.848", "0.25 | 0.60 | 0.055 | 0.473", "0.50 | 1.20 | 0.208 | 0.207", "0.75 | 1.80 | 0.447 | 0.051", "1.00 | 2.40 | 0.765 | 0.000", "1.41 | 3.39 | 1.447 | 0.138", "1.86 | 4.45 | 2.408 | 0.605", "2.30 | 5.51 | 3.607 | 1.413", "2.74 | 6.57 | 5.110 | 2.621"]}, "host_crystal": {"primitive_cell_Å": ["5.0785 5.0785 5.0785", "5.0785 -5.0785 -5.0785", "-5.0785 5.0785 -5.0785"], "supercell_matrix": [[-1, 1, 0], [-1, -1, -2], [-1, -2, -1]], "nearest_image_Å": 14.4, "means_over_directions_in_r²SCAN": {"optical_permittivity": 4.31, "static_permittivity": 10.5, "mean_longitudinal_optical_phonon_meV": 70}, "masses_of_one_band_and_valley_in_HSE06": {"electron": {"density_of_states": 0.22, "harmonic_mean": 0.22}, "hole": {"density_of_states": 5.0, "harmonic_mean": 4.4}}}, "run_times": ["HSE06 relaxation and search for lower electronic states in our DFT code, 3 runs (160 atoms): 36 to 61 s each on one H100.", "HSE06 in our DFT code: both charges' relaxations, the points of both curves, and the searches for lower electronic states (160 atoms): 262 s on one H100.", "HSE06 relaxation of the perfect supercell, and band edges in the primitive cell, in our DFT code (160 atoms): 18 s on one H200.", "HSE06 electron–phonon couplings with the band edges in our DFT code (160 atoms): 241 s on one H100.", "DD-r²SCAN in our DFT code: both charges' relaxations, the points of both curves, and the searches for lower electronic states (160 atoms): 324 s on one H100.", "DD-r²SCAN relaxation of the perfect supercell, and band edges in the primitive cell, in our DFT code (160 atoms): 17 s on one H100.", "HISS in our DFT code: both charges' relaxations, the points of both curves, and the searches for lower electronic states (160 atoms): 361 s on one H100.", "HISS relaxation of the perfect supercell, and band edges in the primitive cell, in our DFT code (160 atoms): 38 s on one H200.", "r²SCAN in our DFT code: both charges' relaxations, the points of both curves, and the searches for lower electronic states (160 atoms): 1,108 s on 32 vCPUs (AMD EPYC 9755).", "r²SCAN relaxation of the perfect supercell, and band edges in the primitive cell, in our DFT code (160 atoms): 28 s on 32 vCPUs (AMD EPYC)."]}